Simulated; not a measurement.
{"property": "core-level binding energies and their shifts (XPS)", "surface": "bare W(110)", "species": "W(CO)6 (hexacarbonyltungsten), after a reaction on the surface. It is split into C5O5W (bonded to the surface's W) and CO (bonded to the surface's W). Within the adsorbate 1 W–C bond opened.", "structure_from": "r²SCAN+rVV10 in our DFT code relaxed it, after a search with a learned potential. That search was for the whole adsorbate and met this product on the way, so other products may lie lower, and the barrier to it wasn't calculated. In that functional it lies at -5.89 eV from the clean slab and the free adsorbate.", "series": ["Core levels of the products of the adsorption of the metal carbonyls on bare W(110), changing the metal", "Core levels of the products of the adsorption of compounds of W on bare W(110), changing the ligands", "Core levels of the products of the adsorption of W(CO)6 on the close-packed faces of bare metals, changing the metal", "Core levels of the products of the adsorption of W(CO)6 on the metals, nitrides and oxides that meet in selective deposition, changing the surface"], "slab": "The slab was cut from the bulk crystal, with 4 atomic layers. The lowest 2 are held at the bulk's places. Here its cell has 65 W, 6 C and 6 O in all, on 1.13 nm², which makes 0.88 of the added species per nm².", "definition": "A binding energy is the energy that takes one electron out of that atom's core shell, with the other electrons relaxed and the nuclei held, as in the main line of an X-ray photoelectron spectrum (XPS). It counts from the Fermi level. For a shift from a gas, the clean face's work function is added. A shift is this line less the other, so that a positive one is a higher binding energy. Its initial-state part is the change in the depth of the shell's Kohn–Sham level without a hole, and its final-state part is the rest, which is negative where the hole is better screened. Satellites, multiplets and vibrations are left out.", "method": "Plane-wave PAW DFT in VASP 6.6.1, in r²SCAN, RPBE and PBEsol, all on that one structure, with a cutoff of 450 eV, real-space projectors, Gaussian smearing of 0.15 eV, a Γ-centred 3×3 mesh, and the Coulomb kernel cut off across the vacuum. The PAW files are W_sv_GW, C and O. Each energy is the difference of two self-consistent total energies, with and without the hole (ΔSCF). The hole is spherical and has no spin, and the rest of the core is frozen. The runs have no spin. The electron goes to the Fermi level. Our own classical correction, for a charge and its mirror image with the calculated dipole, takes out the repulsion of the hole's periodic images. Charges are Bader's, from critic2, and count the hole's own. They're only a rough guide to a shift, since a hole makes its atom's basin swell, and the border between two atoms of one element moves easily. So a species' gain of Bader electrons overstates what the hole draws from the slab, most of all where its atom is bonded to the surface. A bond here is a distance within about 0.4 Å of the sum of two covalent radii.", "scale": "The calculation gives only differences, so each functional is made to match one measured line of each element, which no shift depends on: W 4f7/2 at 31.4 eV from the Fermi level in tungsten (as given by the X-Ray Data Booklet); O 1s at 539.9 eV in H2O gas (as given by Ozaki et al., 2016); C 1s at 290.84 eV in CH4 gas (as given by Wang and Chong, 2025).", "known_errors": "Our lab check was on faces of metals, clean and with atoms or small molecules. r²SCAN missed 19 measured shifts of the substrate's own top atoms by 0.07 eV on average, or 20% of their mean size (RPBE by 0.06 eV and PBEsol by 0.06 eV), and by 0.1 at most, and had the right sign in 15 of the 15 of 0.2 eV or more. It missed 34 binding energies by 0.20 eV on average, or 0.05% (RPBE by 0.26 eV and PBEsol by 0.27 eV), and by 0.7 at most. In a change of those from one species or surface to another it missed by 0.29 eV, or 23% of the changes' mean size. That met our own marks. It had no case like this one, with such a species on this sort of substrate, so these values' errors may be larger. A transition metal's own line in a compound is less sure: r²SCAN missed 6 measured shifts of Ti, Cr, Fe and Co between gases by 0.45 eV on average, or 18% (HSE06 by 0.30 eV). On the molecules by which we chose the PAW files, r²SCAN's shifts differed on average from those of all-electron PySCF, whose whole core relaxes, by 0.07 eV for W (1%; 4 molecules; 0.03 eV in the final-state part alone), 0.03 eV for O (2%; 8 molecules; 0.05 eV in the final-state part alone) and 0.05 eV for C (1%; 10 molecules; 0.03 eV in the final-state part alone). In tests on Al, Cu or Ru, a line moved by 0.02 eV on average and 0.07 at most with the holes twice as far apart, at the same coverage (6 holes, in PBEsol); by 0.01 eV on average and 0.02 at most with a finer k-mesh (6 holes, in PBEsol); by 0.04 eV on average and 0.14 at most with a cutoff of 600 eV and exact projectors (6 holes, in r²SCAN). At the top of a tall species the holes' distance moved one by 0.11 eV. No thicker slab of a metal was tested. No shift of a surface species from a free molecule was checked against measurements, and such a one also has the error of the face's vacuum level. The lines are for this coverage, and include the field of the species in the other cells. In three PBEsol tests outside metals, a quarter of the coverage moved a line by 0.14 to 0.37 eV, or 14 to 27% of the species' change to the vacuum level. A line also depends on its structure: bonds 0.02 Å shorter moved one molecule's Hf 4f by 0.22 eV.", "substrate": {"about": "Its own lines are of a hole in a supercell of 64 atoms of the bulk crystal, at the slab's calculated lattice. The scales' crystals have lattices of their own, so even a pure metal's line can differ a little from the one that sets its scale.", "binding_energy_eV": {"W 4f7/2": {"r²SCAN": 31.39, "RPBE": 31.39, "PBEsol": 31.39}}, "clean_face's_work_function_eV": {"r²SCAN": 4.92, "RPBE": 4.68, "PBEsol": 4.92}, "work_function_with_the_species_in_r²SCAN_eV": 5.15}, "lines": [{"line": "W 4f7/2", "atom": "W1", "which_is": "W in C5O5W, bonded to 5 C, and to 3 W of the surface", "atoms_like_it_with_itself": 1, "bond_lengths_ang": {"C": [2.02, 2.04, 2.06, 2.12, 2.25], "surface W": [2.74, 2.81, 3.34]}, "height_over_the_clean_face's_outermost_heavy_atom_ang": 2.2, "binding_energy_eV": {"r²SCAN": 31.1, "RPBE": 31.13, "PBEsol": 31.1}, "shifts": [{"from": "the substrate's own line", "eV": {"r²SCAN": -0.29, "RPBE": -0.26, "PBEsol": -0.29}, "initial-state_part_in_r²SCAN_eV": -0.5, "final-state_part_in_r²SCAN_eV": 0.21}], "in_r²SCAN": {"bader_charge_without_and_with_the_hole_e": [1.23, 0.82], "species'_gain_of_bader_electrons_with_the_hole": 1.08, "correction_for_the_hole's_images_already_included_eV": 0.0}}, {"line": "O 1s", "atom": "O2", "which_is": "O in C5O5W, bonded to C, and to 2 W of the surface", "atoms_like_it_with_itself": 1, "bond_lengths_ang": {"C": [1.38], "surface W": [2.11, 2.26]}, "height_over_the_clean_face's_outermost_heavy_atom_ang": 1.7, "binding_energy_eV": {"r²SCAN": 531.32, "RPBE": 531.39, "PBEsol": 531.57}, "in_r²SCAN": {"bader_charge_without_and_with_the_hole_e": [-1.13, -0.75], "species'_gain_of_bader_electrons_with_the_hole": 0.8, "correction_for_the_hole's_images_already_included_eV": 0.0}}, {"line": "C 1s", "atom": "C3", "which_is": "C in C5O5W, bonded to O and W, and to 3 W of the surface", "atoms_like_it_with_itself": 1, "bond_lengths_ang": {"O": [1.38], "W": [2.25], "surface W": [2.09, 2.22, 2.27]}, "height_over_the_clean_face's_outermost_heavy_atom_ang": 1.3, "binding_energy_eV": {"r²SCAN": 284.32, "RPBE": 284.4, "PBEsol": 284.62}, "in_r²SCAN": {"bader_charge_without_and_with_the_hole_e": [-0.38, -0.83], "species'_gain_of_bader_electrons_with_the_hole": 1.05, "correction_for_the_hole's_images_already_included_eV": 0.0}}, {"line": "C 1s", "atom": "C4", "which_is": "C in C5O5W, bonded to O and W, and to 3 W of the surface", "atoms_like_it_with_itself": 1, "bond_lengths_ang": {"O": [1.29], "W": [2.12], "surface W": [2.22, 2.22, 2.43]}, "height_over_the_clean_face's_outermost_heavy_atom_ang": 1.6, "binding_energy_eV": {"r²SCAN": 284.79, "RPBE": 284.81, "PBEsol": 285.02}, "in_r²SCAN": {"bader_charge_without_and_with_the_hole_e": [-0.08, -0.67], "species'_gain_of_bader_electrons_with_the_hole": 1.09, "correction_for_the_hole's_images_already_included_eV": 0.0}}, {"line": "O 1s", "atom": "O5", "which_is": "O in C5O5W, bonded to C, and to W of the surface", "atoms_like_it_with_itself": 1, "bond_lengths_ang": {"C": [1.29], "surface W": [2.08]}, "height_over_the_clean_face's_outermost_heavy_atom_ang": 2.1, "binding_energy_eV": {"r²SCAN": 530.84, "RPBE": 530.88, "PBEsol": 531.03}, "in_r²SCAN": {"bader_charge_without_and_with_the_hole_e": [-1.13, -0.75], "species'_gain_of_bader_electrons_with_the_hole": 0.87, "correction_for_the_hole's_images_already_included_eV": 0.0}}, {"line": "C 1s", "atom": "C6", "which_is": "C in CO, bonded to O, and to 3 W of the surface", "atoms_like_it_with_itself": 1, "bond_lengths_ang": {"O": [1.26], "surface W": [1.95, 2.28, 2.37]}, "height_over_the_clean_face's_outermost_heavy_atom_ang": 1.4, "binding_energy_eV": {"r²SCAN": 284.78, "RPBE": 284.77, "PBEsol": 284.99}, "in_r²SCAN": {"bader_charge_without_and_with_the_hole_e": [0.08, -0.52], "species'_gain_of_bader_electrons_with_the_hole": 1.11, "correction_for_the_hole's_images_already_included_eV": 0.0}}, {"line": "O 1s", "atom": "O7", "which_is": "O in C5O5W, bonded to C", "atoms_like_it_with_itself": 3, "bond_lengths_ang": {"C": [1.14]}, "height_over_the_clean_face's_outermost_heavy_atom_ang": 4.5, "doubt": "The hole draws much of an electron from the slab, although it lies over 4 Å above the surface. That state may be weak in a spectrum, whose main line would then lie higher.", "binding_energy_eV": {"r²SCAN": 532.57, "RPBE": 532.5, "PBEsol": 532.58}, "in_r²SCAN": {"bader_charge_without_and_with_the_hole_e": [-1.11, -0.72], "species'_gain_of_bader_electrons_with_the_hole": 0.88, "range_of_the_like_atoms'_initial-state_shifts_from_this_one_eV": [-0.12, 0.02], "correction_for_the_hole's_images_already_included_eV": -0.03}}, {"line": "C 1s", "atom": "C8", "which_is": "C in C5O5W, bonded to O and W", "atoms_like_it_with_itself": 3, "bond_lengths_ang": {"O": [1.14], "W": [2.02]}, "height_over_the_clean_face's_outermost_heavy_atom_ang": 3.7, "binding_energy_eV": {"r²SCAN": 285.96, "RPBE": 285.77, "PBEsol": 285.98}, "in_r²SCAN": {"bader_charge_without_and_with_the_hole_e": [0.9, 0.27], "species'_gain_of_bader_electrons_with_the_hole": 0.94, "range_of_the_like_atoms'_initial-state_shifts_from_this_one_eV": [-0.03, 0.08], "correction_for_the_hole's_images_already_included_eV": 0.0}}, {"line": "O 1s", "atom": "O9", "which_is": "O in CO, bonded to C, and to 2 W of the surface", "atoms_like_it_with_itself": 1, "bond_lengths_ang": {"C": [1.26], "surface W": [2.34, 2.43]}, "height_over_the_clean_face's_outermost_heavy_atom_ang": 2.0, "binding_energy_eV": {"r²SCAN": 531.9, "RPBE": 531.87, "PBEsol": 532.04}, "in_r²SCAN": {"bader_charge_without_and_with_the_hole_e": [-1.18, -0.78], "species'_gain_of_bader_electrons_with_the_hole": 0.89, "correction_for_the_hole's_images_already_included_eV": 0.0}}, {"line": "W 4f7/2", "atom": "W10", "which_is": "surface W bonded to 10 W, and to O and C of the species", "atoms_like_it_with_itself": 4, "bond_lengths_ang": {"W": "2.70 to 3.18", "species O": [2.34], "species C": [2.37]}, "height_over_the_clean_face's_outermost_heavy_atom_ang": 0.1, "binding_energy_eV": {"r²SCAN": 31.34, "RPBE": 31.35, "PBEsol": 31.36}, "shifts": [{"from": "the substrate's own line", "eV": {"r²SCAN": -0.05, "RPBE": -0.05, "PBEsol": -0.03}, "initial-state_part_in_r²SCAN_eV": 0.09, "final-state_part_in_r²SCAN_eV": -0.14}], "in_r²SCAN": {"bader_charge_without_and_with_the_hole_e": [0.2, -0.35], "range_of_the_like_atoms'_initial-state_shifts_from_this_one_eV": [-0.08, 0.17], "correction_for_the_hole's_images_already_included_eV": 0.0}}, {"line": "W 4f7/2", "atom": "W11", "which_is": "surface W bonded to 10 W, and to C and W of the species", "atoms_like_it_with_itself": 3, "bond_lengths_ang": {"W": "2.71 to 3.22", "species C": [1.95], "species W": [3.34]}, "height_over_the_clean_face's_outermost_heavy_atom_ang": 0.2, "binding_energy_eV": {"r²SCAN": 31.33, "RPBE": 31.32, "PBEsol": 31.32}, "shifts": [{"from": "the substrate's own line", "eV": {"r²SCAN": -0.06, "RPBE": -0.07, "PBEsol": -0.07}, "initial-state_part_in_r²SCAN_eV": -0.03, "final-state_part_in_r²SCAN_eV": -0.03}], "in_r²SCAN": {"bader_charge_without_and_with_the_hole_e": [0.41, -0.18], "range_of_the_like_atoms'_initial-state_shifts_from_this_one_eV": [-0.1, 0.19], "correction_for_the_hole's_images_already_included_eV": 0.0}}, {"line": "W 4f7/2", "atom": "W12", "which_is": "surface W bonded to 10 W, and to 2 C of the species", "atoms_like_it_with_itself": 1, "bond_lengths_ang": {"W": "2.67 to 3.32", "species C": [2.09, 2.43]}, "height_over_the_clean_face's_outermost_heavy_atom_ang": 0.0, "binding_energy_eV": {"r²SCAN": 31.03, "RPBE": 31.05, "PBEsol": 31.05}, "shifts": [{"from": "the substrate's own line", "eV": {"r²SCAN": -0.36, "RPBE": -0.34, "PBEsol": -0.34}, "initial-state_part_in_r²SCAN_eV": -0.27, "final-state_part_in_r²SCAN_eV": -0.09}], "in_r²SCAN": {"bader_charge_without_and_with_the_hole_e": [0.37, -0.23], "correction_for_the_hole's_images_already_included_eV": 0.0}}, {"line": "W 4f7/2", "atom": "W13", "which_is": "surface W bonded to 10 W, and to O of the species", "atoms_like_it_with_itself": 1, "bond_lengths_ang": {"W": "2.71 to 3.19", "species O": [2.26]}, "height_over_the_clean_face's_outermost_heavy_atom_ang": 0.1, "binding_energy_eV": {"r²SCAN": 31.39, "RPBE": 31.39, "PBEsol": 31.4}, "shifts": [{"from": "the substrate's own line", "eV": {"r²SCAN": 0.0, "RPBE": 0.0, "PBEsol": 0.01}, "initial-state_part_in_r²SCAN_eV": 0.21, "final-state_part_in_r²SCAN_eV": -0.21}], "in_r²SCAN": {"bader_charge_without_and_with_the_hole_e": [0.25, -0.3], "correction_for_the_hole's_images_already_included_eV": 0.0}}], "agreement_of_the_functionals": {"shifts_whose_sign_they_agree_on": 2, "shifts_whose_sign_they_disagree_on": 0, "other_shifts_within_0.1_eV_of_zero_in_one_or_more": 3, "their_mean_span": "0.02 eV, or 11% of the shifts' mean size"}, "clean_face's_top_atoms'_binding_energies_in_r²SCAN_eV": ["W bonded to 10 W, 0.0 Å deep: 31.16", "W bonded to 14 W, 2.2 Å deep: 31.40"], "structure": {"about": "In Å, with z along the outward normal. The atoms with lines are numbered, and the rest of the species and the slab's nearest atoms follow.", "cell_ang": [[10.951, 0.0, 0.0], [-3.65, 10.325, 0.0], [0.0, 0.0, 22.0]], "atoms": ["W1 0.00 0.00 0.00", "O2 -0.80 3.29 -0.51", "C3 -0.38 2.02 -0.90", "C4 -1.86 -0.82 -0.61", "O5 -2.98 -1.20 -0.10", "C6 3.41 -0.79 -0.79", "O7 -1.89 1.09 2.29", "C8 -1.18 0.69 1.49", "O9 4.42 -0.24 -0.28", "W10 3.97 1.04 -2.18", "W11 2.14 -1.51 -2.08", "W12 -1.55 0.95 -2.25", "W13 -2.36 3.61 -2.12", "C 1.61 0.86 0.95", "O 2.46 1.34 1.55", "C 0.45 -1.74 0.96", "O 0.69 -2.71 1.53", "W -3.28 -1.60 -2.13", "W 0.41 3.63 -2.21", "W -0.57 -1.65 -2.21", "W 1.28 1.11 -2.15", "W 4.99 -1.59 -2.22", "W -4.22 1.05 -2.29", "W -2.40 -0.33 -4.45", "W 3.10 3.59 -2.25", "W 3.07 -0.27 -4.38", "W -3.27 6.16 -2.26", "W 4.91 2.30 -4.41", "W -5.08 3.58 -2.24", "W -1.46 4.87 -4.37", "W -0.55 2.31 -4.40", "W 3.08 -4.09 -2.26", "W -3.29 2.29 -4.39", "W 1.23 -2.86 -4.42", "W 0.35 -0.28 -4.38", "W 2.18 2.32 -4.41", "W 5.83 -0.30 -4.39", "W -4.20 4.86 -4.40", "W 3.96 -2.84 -4.38"]}, "run_times": ["the ground state of a slab in VASP, in PBEsol and then RPBE and then r²SCAN (77 atoms): 4,754 s on 16 vCPUs (AMD EPYC).", "a core hole of a slab in VASP, in PBEsol and then RPBE and then r²SCAN, 13 runs (77 atoms): 3,652 to 13,614 s each on 16 vCPUs (AMD EPYC, Intel Xeon)."]}